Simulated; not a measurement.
{"formula": "BaPtSi", "space_group": "P2_13", "property": "band gap", "method": {"name": "HSE06, without phonons or spin–orbit coupling", "program": "dft", "known_error": "In our tests HSE06 closed several narrow gaps, of up to 0.3 eV, and an optical one of 0.75 eV. A zero can also be false where the real crystal has a lower symmetry."}, "values": {"band_gap_eV": 0.0, "band_gap_with_spin_orbit_eV": null}, "structure": {"cell": {"a": 6.677}, "sites": [["Ba", "4a", 0.3635, 0.3635, 0.3635], ["Pt", "4a", 0.0945, 0.0945, 0.0945], ["Si", "4a", 0.6531, 0.6531, 0.6531]], "relaxed_in": "r²SCAN", "starting_structure": "a calculated one from the Materials Project"}, "ground_state": {"method": "r²SCAN", "program": "dft", "energy_above_hull_meV_per_atom": 0, "band_gap_eV": 0.0, "band_gap_with_spin_orbit_eV": 0.0, "magnetic_order": "none"}, "notes_on_the_results": {"notes": ["HSE06 with spin–orbit coupling wasn't run, since so plain a metal would have no gap with it either."]}, "run_times": {"this_property": ["HSE06 single point with band energies (12 atoms, 54 k-points, bands at 4 k-points): 90 s on 16 vCPUs (AMD EPYC)."]}}